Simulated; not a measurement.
{"title": "S in place of Si, by its depth in H-covered Si(001)-2×1, strained by +3.0% in its plane", "sort": "surface segregation", "process": "epitaxy on Si from the vapour, or its doping, pretreatment or contamination", "equation": "S (deep) + Si (shallow) → S (shallow) + Si (deep)", "surface": "H-covered Si(001)-2×1, strained by +3.0% in its plane: rows of dimers, eight to a cell. Each dangling bond bears H.", "series": [{"series": "surface segregation, as the dopant changes (crystal: Si; face: (001)-2×1; cover: H; strain: strained by +3.0% in its plane)", "what_changes": "the dopant", "here": "S"}, {"series": "surface segregation, as the strain changes (dopant: S; crystal: Si; face: (001)-2×1; cover: H)", "what_changes": "the strain", "here": "strained by +3.0% in its plane"}, {"series": "surface segregation, as the cover changes (dopant: S; crystal: Si; face: (001)-2×1; strain: strained by +3.0% in its plane)", "what_changes": "the cover", "here": "H"}], "method": {"slab": "The slab has 14 atomic layers, and was built, before its strain, at the bulk's r²SCAN+rVV10 lattice constants. Its lowest two layers are held, as is the underside's ending of H. The top's reconstruction and cover were chosen, and weren't tested against others. The dopant was relaxed from the lattice's sites, and from those with four neighbours in the lattice also with one bond stretched. No other form, such as an interstitial, was searched for. For this record DFT relaxed all but the 64 held atoms of the slab's 272 (Si₂₂₃H₄₈S), in a periodic cell of 15.84 by 15.84 Å at 90° (2.51 nm²) that is 32.5 Å high.", "dft": "Plane-wave PAW DFT in our DFT code, with a cutoff of 510 eV (around which the plane waves fade out), the single k-point (0.25, 0.25), Gaussian smearing of 0.02 eV and a dipole correction. Each gas is one molecule in a box, at the same cutoff. Structures were converged on r²SCAN+rVV10's own forces, to 0.03 eV/Å unless a doubt says otherwise, by our optimiser, in which a learned potential only chooses the next point. Each energy is then a single point with a search for lower electronic states, magnetic ones included. The values in HSE06-D3(BJ), rev-vdW-DF2 and RPBE are such single points on r²SCAN+rVV10's structures, and not those methods' own minima or saddles. RPBE has no dispersion term, so can put a state that dispersion binds, as it does a large adsorbed molecule, far too high.", "search": "Each slab was relaxed by DFT from the built lattice, with no search for rebuilt forms, so a lower form may exist."}, "known_errors": ["This sort of step missed our check against measurements. Against 6 measured segregation enthalpies on Si(001) and Ge(001), r²SCAN+rVV10 was off by 0.29 eV on average (53% of their mean size), and too low in 4. On the same structures the error was 0.30 eV (53%) in HSE06-D3(BJ), 0.26 eV (47%) in rev-vdW-DF2, 0.28 eV (51%) in RPBE. Of 9 differences over 0.3 eV between those cases, r²SCAN+rVV10 had the right sign in 8, and was off by 0.39 eV (72%) on average. The references are all one laboratory's, from growth that may not have reached equilibrium, and no compound was checked.", "On our structures, mostly of non-metals, VASP's single points repeated 133 of r²SCAN+rVV10's barriers to 0.008 eV on average (1% of their mean size), and 159 reaction energies to 0.012 eV (1%). A finer k-mesh moved such values by under 0.01 eV on average (under 1%), and by 0.17 eV at most.", "Segregation energies can depend more on the k-mesh than that average, where the dopant gives a carrier. A dopant can also give its carrier to the surface's own states, and its energy then needn't have levelled off by the deep reference's layer.", "Energies are electronic ones, extrapolated to no smearing, with no zero-point, thermal or entropy terms and no spin–orbit coupling. They hold for this slab and coverage, and the slab's size wasn't varied for this case."], "doubts": ["Some of these results are doubtful; see the notes after them."], "values": [{"quantity": "segregation energy to the top atomic layer", "definition": "The neutral slab's energy with the S atom there, less that with it in the ninth atomic layer, so it's negative where the shallower site is favoured. There is one S atom to 251 Å² of the face, so neither state is the dilute bulk's. In a covered site the S atom starts bonded to that site's H.", "eV": {"r²SCAN+rVV10": 0.29, "HSE06-D3(BJ)": 0.14, "rev-vdW-DF2": 0.38, "RPBE": 0.35}, "agreement": "The slab's 3 methods with dispersion agree on the sign, and span 0.24 eV, or 83% of r²SCAN+rVV10's value. RPBE, without dispersion, has the same sign as r²SCAN+rVV10."}, {"quantity": "segregation energy to the second atomic layer", "definition": "As for the value before, at this site.", "eV": {"r²SCAN+rVV10": -0.43, "HSE06-D3(BJ)": -0.61, "rev-vdW-DF2": -0.24, "RPBE": -0.31}, "agreement": "The slab's 3 methods with dispersion agree on the sign, and span 0.37 eV, or 86% of r²SCAN+rVV10's value. RPBE, without dispersion, has the same sign as r²SCAN+rVV10."}, {"quantity": "segregation energy to the third atomic layer (between the dimer rows)", "definition": "As for the value before, at this site.", "eV": {"r²SCAN+rVV10": 0.16, "HSE06-D3(BJ)": 0.08, "rev-vdW-DF2": 0.17, "RPBE": 0.11}, "agreement": "The slab's 3 methods with dispersion agree on the sign, and span 0.09 eV, or 56% of r²SCAN+rVV10's value. RPBE, without dispersion, has the same sign as r²SCAN+rVV10."}, {"quantity": "segregation energy to the third atomic layer (under a dimer row)", "definition": "As for the value before, at this site.", "eV": {"r²SCAN+rVV10": -0.32, "HSE06-D3(BJ)": -0.46, "rev-vdW-DF2": -0.24, "RPBE": -0.19}, "agreement": "The slab's 3 methods with dispersion agree on the sign, and span 0.22 eV, or 69% of r²SCAN+rVV10's value. RPBE, without dispersion, has the same sign as r²SCAN+rVV10."}, {"quantity": "segregation energy to the fourth atomic layer (between the dimer rows)", "definition": "As for the value before, at this site.", "eV": {"r²SCAN+rVV10": 0.14, "HSE06-D3(BJ)": 0.07, "rev-vdW-DF2": 0.21, "RPBE": 0.16}, "agreement": "The slab's 3 methods with dispersion agree on the sign, and span 0.14 eV, or 100% of r²SCAN+rVV10's value. RPBE, without dispersion, has the same sign as r²SCAN+rVV10."}, {"quantity": "segregation energy to the fourth atomic layer (under a dimer row)", "definition": "As for the value before, at this site.", "eV": {"r²SCAN+rVV10": -0.11, "HSE06-D3(BJ)": -0.19, "rev-vdW-DF2": 0.0, "RPBE": 0.04}, "agreement": "The slab's 3 methods with dispersion span 0.19 eV, or 173% of r²SCAN+rVV10's value. RPBE, without dispersion, has the opposite sign to r²SCAN+rVV10."}, {"quantity": "segregation energy to the sixth atomic layer", "definition": "As for the value before, at this site.", "eV": {"r²SCAN+rVV10": -0.04, "HSE06-D3(BJ)": -0.15, "rev-vdW-DF2": 0.01, "RPBE": 0.02}, "agreement": "The slab's 3 methods with dispersion lie on both sides of zero, and span 0.16 eV."}, {"quantity": "segregation energy to the top atomic layer, with that site's H gone to the gas as ½ H₂", "definition": "The energy of the slab with a bare S atom in its top layer and of half a H₂ molecule, less that of the wholly covered slab with the S atom in the ninth atomic layer.", "eV": {"r²SCAN+rVV10": -1.21, "HSE06-D3(BJ)": -1.32, "rev-vdW-DF2": -1.07, "RPBE": -1.24}, "agreement": "The slab's 3 methods with dispersion agree on the sign, and span 0.25 eV, or 21% of r²SCAN+rVV10's value. RPBE, without dispersion, has the same sign as r²SCAN+rVV10."}], "notes": ["HSE06-D3(BJ)'s values are less sure, since the program warned of the state “S in the top atomic layer”, the state “S in the second atomic layer”, the state “S in the third atomic layer (under a dimer row)”, the state “S in the fourth atomic layer (between the dimer rows)”, the state “S in the fourth atomic layer (under a dimer row)”, the state “S in the sixth atomic layer” and the state “S in the top atomic layer, without that site's H” (gap may close, dispersion reference change)."], "states": {"about": "All of these are r²SCAN+rVV10's, unless a key names another method. An atom's number is its place in the cell, and a bonded neighbour is any atom within about 1.3 times the sum of the covalent radii, which at a saddle can be a mere contact. Bader's charges are left out where their basins were doubtful, and on a slab with covalent bonds between like atoms, where their signs can mislead. Löwdin's are on another scale, and are too positive by the electrons that their orbitals miss, as their mean shows. Atoms' moments are Hirshfeld's. A slab's gap and edges are those of the whole thin slab at its k-points, surface states and underside included, so they aren't the material's own. Those points omit Γ, so they can overstate even the slab's gap, and serve only to compare states. Where a molecule has no bound empty level, its LUMO is a state of its box. The dipole is the whole cell's, and is positive where its positive end is on top.", "each": [{"state": "S in the top atomic layer", "formula": "Si₂₂₃H₄₈S", "forms_relaxed_by_dft": 1, "bonded_neighbours_Å": {"S11": "H271 1.35, Si12 2.35, Si23 2.47, Si27 2.53"}, "loewdin_charges_e": {"S11": 0.1, "mean of all atoms": 0.04}, "gap_eV": {"r²SCAN+rVV10": 0.37, "HSE06-D3(BJ)": 0.57}, "band_edges_from_the_vacuum_eV": {"r²SCAN+rVV10": {"highest_filled": -4.09, "lowest_empty": -3.72}, "HSE06-D3(BJ)": {"highest_filled": -4.1, "lowest_empty": -3.52}}, "dipole_e_Å": 0.39, "positions_Å": "S11 8.76 7.89 23.58; Si12 11.09 7.91 23.90; Si23 8.08 5.65 22.79; Si27 8.07 10.19 22.80; H271 8.35 7.89 24.87"}, {"state": "S in the second atomic layer", "formula": "Si₂₂₃H₄₈S", "forms_relaxed_by_dft": 2, "bonded_neighbours_Å": {"S23": "Si39 2.24, Si11 2.33, Si7 2.33"}, "loewdin_charges_e": {"S23": -0.1, "mean of all atoms": 0.04}, "moments_muB": {"cell": 0.0, "Si38": 0.46}, "gap_eV": {"r²SCAN+rVV10": 0.21, "HSE06-D3(BJ)": 0.38}, "band_edges_from_the_vacuum_eV": {"r²SCAN+rVV10": {"highest_filled": -4.14, "lowest_empty": -3.93}, "HSE06-D3(BJ)": {"highest_filled": -4.11, "lowest_empty": -3.73}}, "dipole_e_Å": 0.25, "positions_Å": "Si7 8.89 3.94 23.99; Si11 8.89 7.94 23.99; S23 8.40 5.94 22.90; Si39 10.08 5.94 21.42"}, {"state": "S in the third atomic layer (between the dimer rows)", "formula": "Si₂₂₃H₄₈S", "forms_relaxed_by_dft": 2, "bonded_neighbours_Å": {"S38": "Si22 2.32, Si54 2.43, Si58 2.43"}, "loewdin_charges_e": {"S38": -0.13, "mean of all atoms": 0.04}, "moments_muB": {"cell": 0.0, "Si23": 0.32}, "gap_eV": {"r²SCAN+rVV10": 0.2, "HSE06-D3(BJ)": 0.35}, "band_edges_from_the_vacuum_eV": {"r²SCAN+rVV10": {"highest_filled": -4.17, "lowest_empty": -3.97}, "HSE06-D3(BJ)": {"highest_filled": -4.14, "lowest_empty": -3.79}}, "dipole_e_Å": 0.14, "positions_Å": "Si22 3.68 5.94 22.73; S38 5.69 5.94 21.57; Si54 5.88 3.89 20.27; Si58 5.88 7.99 20.27"}, {"state": "S in the third atomic layer (under a dimer row)", "formula": "Si₂₂₃H₄₈S", "forms_relaxed_by_dft": 2, "bonded_neighbours_Å": {"S39": "Si23 2.35, Si24 2.35, Si55 2.43, Si59 2.44"}, "loewdin_charges_e": {"S39": -0.02, "mean of all atoms": 0.04}, "gap_eV": {"r²SCAN+rVV10": 0.34, "HSE06-D3(BJ)": 0.53}, "band_edges_from_the_vacuum_eV": {"r²SCAN+rVV10": {"highest_filled": -4.24, "lowest_empty": -3.9}, "HSE06-D3(BJ)": {"highest_filled": -4.22, "lowest_empty": -3.69}}, "dipole_e_Å": 0.22, "positions_Å": "Si23 8.09 5.94 22.75; Si24 11.70 5.94 22.75; S39 9.90 5.93 21.25; Si55 9.90 3.78 20.13; Si59 9.90 8.10 20.13"}, {"state": "S in the fourth atomic layer (between the dimer rows)", "formula": "Si₂₂₃H₄₈S", "forms_relaxed_by_dft": 2, "bonded_neighbours_Å": {"S58": "Si42 2.34, Si74 2.42, Si75 2.42"}, "loewdin_charges_e": {"S58": -0.16, "mean of all atoms": 0.04}, "moments_muB": {"cell": 0.0, "Si38": 0.41}, "gap_eV": {"r²SCAN+rVV10": 0.18, "HSE06-D3(BJ)": 0.33}, "band_edges_from_the_vacuum_eV": {"r²SCAN+rVV10": {"highest_filled": -4.13, "lowest_empty": -3.95}, "HSE06-D3(BJ)": {"highest_filled": -4.08, "lowest_empty": -3.75}}, "dipole_e_Å": 0.17, "positions_Å": "Si42 5.94 9.95 21.62; S58 5.94 8.12 20.17; Si74 3.93 7.97 18.83; Si75 7.95 7.97 18.83"}, {"state": "S in the fourth atomic layer (under a dimer row)", "formula": "Si₂₂₃H₄₈S", "forms_relaxed_by_dft": 2, "bonded_neighbours_Å": {"S59": "Si43 2.39, Si39 2.40, Si76 2.44, Si75 2.46"}, "loewdin_charges_e": {"S59": -0.06, "mean of all atoms": 0.04}, "moments_muB": {"cell": 0.0, "Si75": 0.14, "Si76": 0.13, "Si39": -0.11, "Si43": -0.11}, "gap_eV": {"r²SCAN+rVV10": 0.25, "HSE06-D3(BJ)": 0.41}, "band_edges_from_the_vacuum_eV": {"r²SCAN+rVV10": {"highest_filled": -4.22, "lowest_empty": -3.97}, "HSE06-D3(BJ)": {"highest_filled": -4.19, "lowest_empty": -3.77}}, "dipole_e_Å": 0.2, "positions_Å": "Si39 9.90 5.86 21.30; Si43 9.90 9.97 21.30; S59 9.90 7.92 20.07; Si75 7.75 7.92 18.90; Si76 12.04 7.92 18.90"}, {"state": "S in the sixth atomic layer", "formula": "Si₂₂₃H₄₈S", "forms_relaxed_by_dft": 2, "bonded_neighbours_Å": {"S87": "Si102 2.30, Si71 2.41, Si75 2.41"}, "loewdin_charges_e": {"S87": -0.13, "mean of all atoms": 0.04}, "moments_muB": {"cell": 0.0, "Si103": 0.29}, "gap_eV": {"r²SCAN+rVV10": 0.18, "HSE06-D3(BJ)": 0.32}, "band_edges_from_the_vacuum_eV": {"r²SCAN+rVV10": {"highest_filled": -4.15, "lowest_empty": -3.97}, "HSE06-D3(BJ)": {"highest_filled": -4.09, "lowest_empty": -3.76}}, "dipole_e_Å": 0.19, "positions_Å": "Si71 7.79 3.89 18.90; Si75 7.79 7.99 18.90; S87 7.66 5.94 17.65; Si102 5.83 5.94 16.24"}, {"state": "S in the ninth atomic layer", "formula": "Si₂₂₃H₄₈S", "forms_relaxed_by_dft": 2, "bonded_neighbours_Å": {"S139": "Si122 2.45, Si151 2.48, Si155 2.48, Si123 2.55"}, "loewdin_charges_e": {"S139": -0.11, "mean of all atoms": 0.04}, "gap_eV": {"r²SCAN+rVV10": 0.22, "HSE06-D3(BJ)": 0.37}, "band_edges_from_the_vacuum_eV": {"r²SCAN+rVV10": {"highest_filled": -4.21, "lowest_empty": -4.0}, "HSE06-D3(BJ)": {"highest_filled": -4.16, "lowest_empty": -3.78}}, "dipole_e_Å": 0.11, "positions_Å": "Si122 5.85 7.92 14.89; Si123 10.04 7.92 14.98; S139 7.91 7.92 13.56; Si151 7.92 5.83 12.22; Si155 7.92 10.00 12.22"}, {"state": "S in the top atomic layer, without that site's H", "formula": "Si₂₂₃H₄₇S", "forms_relaxed_by_dft": 1, "bonded_neighbours_Å": {"S11": "Si12 2.30, Si23 2.36, Si27 2.38"}, "loewdin_charges_e": {"S11": -0.17, "mean of all atoms": 0.04}, "moments_muB": {"cell": 1.0}, "gap_eV": {"r²SCAN+rVV10": 0.13, "HSE06-D3(BJ)": 0.26}, "band_edges_from_the_vacuum_eV": {"r²SCAN+rVV10": {"highest_filled": -4.04, "lowest_empty": -3.91}, "HSE06-D3(BJ)": {"highest_filled": -3.99, "lowest_empty": -3.72}}, "dipole_e_Å": 0.24, "positions_Å": "S11 8.67 7.91 23.88; Si12 10.97 7.91 23.92; Si23 8.11 5.89 22.79; Si27 8.10 9.95 22.79"}, {"state": "H₂ in the gas", "formula": "H₂", "bonded_neighbours_Å": {"H1": "H2 0.74"}, "loewdin_charges_e": {"H1": 0.04, "mean of all atoms": 0.04}, "homo_lumo_gap_eV": {"r²SCAN+rVV10": 10.91, "HSE06-D3(BJ)": 11.48}}]}, "notes_on_the_results": {"doubts": ["As DFT relaxed the state “S in the second atomic layer”, S23–Si38 parted.", "As DFT relaxed the state “S in the third atomic layer (between the dimer rows)”, Si23–S38 parted.", "The slab is bonded otherwise in the state “S in the second atomic layer” than in “S in the ninth atomic layer” (S23–Si38 parted), so the energy between them includes that rebuilding.", "The slab is bonded otherwise in the state “S in the third atomic layer (between the dimer rows)” than in “S in the ninth atomic layer” (Si23–S38 parted), so the energy between them includes that rebuilding.", "The slab is bonded otherwise in the state “S in the fourth atomic layer (between the dimer rows)” than in “S in the ninth atomic layer” (Si38–S58 parted), so the energy between them includes that rebuilding.", "In the state “S in the sixth atomic layer”, S87–Si103 has opened to 2.91 Å, so the dopant doesn't have all of that site's bonds.", "In the deep reference the dopant's electrons are spread out, while with the dopant in a shallower site they're trapped on one or two other atoms. That value includes this trapping, which a hybrid tends to favour."]}, "run_times": ["r²SCAN+rVV10 relaxation in our DFT code, with the learned potential PET-MAD choosing the steps, 24 runs (272 atoms): 120 to 2,733 s each on 16 vCPUs (AMD EPYC, Intel Xeon).", "r²SCAN+rVV10 single point in our DFT code, with a search for lower electronic states, 19 runs (271 to 272 atoms): 399 to 4,424 s each on 16 vCPUs (AMD EPYC, Intel Xeon).", "a run of our DFT code that needed more memory, 7 runs (271 to 272 atoms): 160 to 613 s each on 16 vCPUs (AMD EPYC, Intel Xeon).", "r²SCAN+rVV10 single point in our DFT code, with a search for lower electronic states, 6 runs (272 atoms): 326 to 1,398 s each on 32 vCPUs (AMD EPYC, Intel Xeon).", "r²SCAN+rVV10 relaxation in our DFT code, with the learned potential PET-MAD choosing the steps (271 atoms): 332 s on 32 vCPUs (AMD EPYC).", "r²SCAN+rVV10 relaxation of a molecule in our DFT code, with the learned potential PET-MAD choosing the steps (2 atoms): 15 s on 8 vCPUs (AMD EPYC).", "r²SCAN+rVV10 single point of a molecule in our DFT code, with a search for lower electronic states (2 atoms): 18 s on 8 vCPUs (AMD EPYC).", "rev-vdW-DF2 single point in our DFT code, with a search for lower electronic states, 9 runs (271 to 272 atoms): 173 to 2,503 s each on 16 vCPUs (AMD EPYC, Intel Xeon).", "RPBE single point in our DFT code, with a search for lower electronic states, 9 runs (271 to 272 atoms): 123 to 1,855 s each on 16 vCPUs (AMD EPYC, AMD EPYC 9755, Intel Xeon).", "HSE06-D3(BJ) single point in our DFT code, with a search for lower electronic states, 9 runs (271 to 272 atoms): 36 to 67 s each on one H100.", "rev-vdW-DF2 single point of a molecule in our DFT code, with a search for lower electronic states (2 atoms): 9 s on 8 vCPUs (AMD EPYC).", "RPBE single point of a molecule in our DFT code, with a search for lower electronic states (2 atoms): 6 s on 8 vCPUs (AMD EPYC).", "HSE06-D3(BJ) single point of a molecule in our DFT code, with a search for lower electronic states (2 atoms): 9 s on 8 vCPUs (AMD EPYC).", "ωB97M-V single point of a molecule in our DFT code, with a search for lower electronic states (2 atoms): 22 s on 8 vCPUs (AMD EPYC)."]}